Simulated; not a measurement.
{"step": "CH2C(O)O* + O* → CHC(O)O* + OH*", "face": "Ir(211)", "about": "Part of a network of reactions for the thermal atomic layer deposition of Ir on itself. The slab was cut from the crystal at rev-vdW-DF2's lattice (a = 3.859 Å), and is 8.5 Å thick, with its lowest 50% of atoms held. It has (111) terraces three atoms wide, between (100) steps. In rev-vdW-DF2's tests of this slab with Cl, CO and an adatom, a finer k-mesh than the energies' moved an energy of adsorption by up to 0.008 eV (0.4%), a wider cell (where the site was the same) by 0.009 eV (0.5%), and more held layers by 0.02 eV (1.2%), where the percentages are of those energies' mean size.", "method": "Plane-wave PAW DFT in our DFT code. rev-vdW-DF2 made the structures and vibrations, from starts that learned potentials proposed, and r²SCAN+rVV10, optB88-vdW and RPBE are single points on those structures. optB88-vdW is close kin to rev-vdW-DF2, so their agreement shows little, and RPBE has no dispersion, so it binds large fragments too weakly. A star marks what is adsorbed. Each fragment is alone in its cell on a clean face, where a film that grows is crowded and rough. Energies are electronic, with no zero-point energy unless they say so. The slab is Ir72, with its lowest 36 atoms held, in a cell of 1.09 nm² by 25 Å, with a dipole correction. Its k-mesh is 2×2 shifted for structures and 3×3 shifted for energies, which are extrapolated from a Gaussian smearing of 0.2 eV. Each energy had a search for lower electronic states. rev-vdW-DF2's also tested for a magnet, and the other methods have spin only where it found one. Wavenumbers are with the slab held still, so by the reduced mass the stretch of a bond to one of its atoms is too low, by up to about half where that atom is much the lighter. Reactants and products are each at their lowest found, and apart, from runs that aren't among those timed here. Atoms count as bonded within 1.22 times the sum of their covalent radii plus 0.1 Å, and hollows of different stacking aren't told apart.", "search": "The learned potential PET-MAD began 18 scans and 40 guesses with the bonds half made, and refined the lowest, which it also tried at 24 other places. Another learned potential climbed from 32 copies of the lowest tops. DFT tried 3 of the lowest paths, and a lower one may exist. Moves between sites and conformers are taken to be faster than the step. One calculator jumped between all these structures, which is the likely cause of any warning on its trajectory's energy.", "known_errors": ["Against 15 barriers of small molecules on Ru, Rh, Ir and NiAl, derived from measurements (three are those of functionals that match molecular beams, one of them RPBE), the mean absolute error was 0.41 eV (46% of the mean size) in rev-vdW-DF2, 0.50 (55%) in r²SCAN+rVV10, 0.35 (39%) in optB88-vdW and 0.16 (18%) in RPBE. On average rev-vdW-DF2 put the 7 from the gas 0.56 eV (77%) too low, the 5 splittings on the surface 0.29 eV (31%) too low and the 3 recombinations 0.28 eV (22%) too high. In rev-vdW-DF2, 29 differences between them of over 0.2 eV (0.87 on average) were 58% off, and 86% had the right sign. So rev-vdW-DF2 missed our pass mark (0.2 eV and 25%, with differences under 50% off and 85% right in sign). RPBE met it. Trends between faces are barely tested. No measured case had a halogen, a precursor or a large ligand, or was on Mo or a silicide.", "A random 162 steps were searched again on PET-MAD alone, about three times as hard and from another seed. In rev-vdW-DF2 its top was over 0.1 eV lower (about 14% of a typical barrier) in 24, and that much higher in 11. Only 10 of the lower ones were converged saddles that lead to the products, and those were at most 0.5 eV lower.", "As a test of the program alone, VASP made r²SCAN+rVV10 single points on the same structures for 1099 steps of smaller fragments without spin. Its barriers differed from our DFT code's by a mean 0.004 eV (0.6% of their mean size), and by at most 0.03."], "outcome": "The top is a saddle that was converged on DFT's forces, with a negative curvature along its mode. DFT relaxations from its two sides gave the structures before and after it. Those could stop at 0.05 eV/Å, so either may be a shelf and no true minimum.", "top_above_the_reactants_eV": {"rev-vdW-DF2": 1.73, "r²SCAN+rVV10": 1.84, "optB88-vdW": 1.81, "RPBE": 1.88, "range": "0.15 eV, 8% of their mean size (0.11 eV without RPBE)"}, "reaction_energy_eV": {"rev-vdW-DF2": 0.15, "r²SCAN+rVV10": 0.03, "optB88-vdW": 0.25, "RPBE": 0.26, "range": "0.23 eV, 133% of their mean size (0.22 eV without RPBE)", "signs": "too near zero to tell"}, "rates": {"about": "By transition-state theory, at kT/h over the highest in free energy of the top and the two sides, with no tunnelling, diffusion or count of equivalent paths. Where two fragments meet, a constant is per site, and is to be multiplied by both coverages. The adsorbate's atoms vibrate harmonically on a rigid slab, with imaginary modes and those under 50 cm⁻¹ raised to that, which understates the entropy of what is loosely bound.", "°C": [200, 300, 400], "forward": {"rev-vdW-DF2_zero_point_change_to_the_top_eV": -0.17, "rev-vdW-DF2_prefactor_over_the_top_at_300_°C_per_s": "5.0e+12", "log10_rate_constant_per_s": {"rev-vdW-DF2": [-4.0, -1.0, 1.1], "r²SCAN+rVV10": [-5.1, -2.0, 0.2], "optB88-vdW": [-4.9, -1.8, 0.4], "RPBE": [-5.5, -2.3, 0.0], "range": [1.5, 1.3, 1.1], "range_without_RPBE": [1.1, 1.0, 0.9]}}, "backward": {"rev-vdW-DF2_zero_point_change_to_the_top_eV": -0.15, "rev-vdW-DF2_prefactor_over_the_top_at_300_°C_per_s": "2.9e+12", "log10_rate_constant_per_s": {"rev-vdW-DF2": [-2.8, -0.1, 1.8], "r²SCAN+rVV10": [-5.3, -2.2, 0.0], "optB88-vdW": [-2.6, 0.0, 1.9], "RPBE": [-3.2, -0.4, 1.5], "range": [2.7, 2.2, 1.9], "range_without_RPBE": [2.7, 2.2, 1.9]}}}, "in_rev-vdW-DF2": {"apart": {"CH2C(O)O*": "C to 1 Ir; O to 1 Ir (×2)", "O*": "O to 2 Ir", "CHC(O)O*": "C to 2 Ir; O to 1 Ir (×2)", "OH*": "O to 2 Ir"}, "along_the_path": {"before": {"eV_against_the_top_on_the_structures_mesh": -1.76, "parting_C1–H3_Å": 1.1, "forming_H3–O7_Å": 3.11, "bonded": "C to 1 Ir; O to 1 Ir (×2); O to 2 Ir"}, "top": {"eV_against_the_top_on_the_structures_mesh": 0.0, "parting_C1–H3_Å": 1.47, "forming_H3–O7_Å": 1.23, "bonded": "C to 1 Ir; O to 1 Ir (×2); O to 2 Ir"}, "after": {"eV_against_the_top_on_the_structures_mesh": -0.74, "parting_C1–H3_Å": 2.92, "forming_H3–O7_Å": 0.98, "bonded": "C to 1 Ir; O to 1 Ir (×2); O to 2 Ir"}}, "at_the_top": {"bonds_to_the_slab_Å": {"C1–Ir(s)": [2.08], "O5–Ir(s)": [2.06], "O6–Ir(s)": [2.14], "O7–Ir(s)": [2.03, 2.06]}, "own_bonds_Å": {"C1–H2": 1.11, "C1–C4": 1.48, "C4–O5": 1.31, "C4–O6": 1.29, "H3–O7": 1.23}, "bader_charge_e": -1.35, "bader_charges_e": {"C1": -0.3, "H2": 0.05, "H3": 0.43, "C4": 1.4, "O5": -1.03, "O6": -1.06, "O7": -0.85}, "work_function_eV": {"clean": 5.53, "with_it": 5.68}, "d_band_centre_of_the_bonded_atoms_when_clean_eV": -1.98, "largest_move_of_a_slab_atom_Å": 0.12, "wavenumbers_cm-1": "1623i 151 170 177 280 305 319 405 455 514 573 641 702 757 932 1093 1135 1234 1296 1338 2890", "structure_Å": "C1 0.00 0.00 1.26; H2 -0.69 0.78 1.63; H3 1.18 0.77 1.67; C4 -0.68 -1.30 1.40; O5 -1.98 -1.25 1.50; O6 -0.08 -2.44 1.29; O7 1.94 1.74 1.56; Ir(s) 0.71 0.32 -0.67; Ir(s) -3.11 -2.20 0.07; Ir(s) -0.95 -3.95 0.06; Ir(s) 1.11 2.90 0.09; Ir(s) 3.20 1.17 0.08"}}, "run_times": ["a search for a fragment's poses with the learned potential PET-MAD (78 atoms): 419 s on 16 vCPUs (AMD EPYC).", "a search for a step's saddles with the learned potential PET-MAD (79 atoms): 1,489 s on 16 vCPUs (AMD EPYC).", "rev-vdW-DF2 search for a saddle and its ends in our DFT code, with the learned potential PET-MAD choosing the steps (79 atoms): 804 s on 16 vCPUs (AMD EPYC).", "rev-vdW-DF2 relaxation of a slab in our DFT code (72 atoms): 37 s on 16 vCPUs (AMD EPYC).", "rev-vdW-DF2 single point on a slab in our DFT code, with a search for lower electronic states, 3 runs (72 to 79 atoms): 23 to 1,190 s each on 16 vCPUs (AMD EPYC, Intel Xeon).", "r²SCAN+rVV10 single point on a slab in our DFT code, with a search for lower electronic states, 2 runs (72 to 79 atoms): 120 to 178 s each on 16 vCPUs (AMD EPYC).", "optB88-vdW single point on a slab in our DFT code, with a search for lower electronic states, 2 runs (72 to 79 atoms): 48 to 53 s each on 16 vCPUs (AMD EPYC).", "RPBE single point on a slab in our DFT code, with a search for lower electronic states, 2 runs (72 to 79 atoms): 37 to 67 s each on 16 vCPUs (AMD EPYC).", "searches for saddles and their ends with a learned potential, and not DFT (79 atoms): 23 s on one shared H100.", "rev-vdW-DF2 force constants of an adsorbate by finite differences in our DFT code, 2 runs (79 atoms): 528 to 916 s each on 16 vCPUs (AMD EPYC, Intel Xeon)."]}